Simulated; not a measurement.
{"step": "(CH3)2NNH2* → N(CH3)2* + NH2*", "covered_by": "chd*, 3 in the cell, or 1.9 a nm²", "abbreviations": {"chd": "1,3-cyclohexadiene, C6H8"}, "face": "Ru(0001)", "about": "Part of a network of reactions for the thermal atomic layer deposition of Ru on itself. The slab was cut from the crystal at rev-vdW-DF2's lattice (a = 2.711, c = 4.276 Å), and is 6.4 Å thick, with its lowest 50% of atoms held. In rev-vdW-DF2's tests of this slab with Cl, CO and an adatom, a finer k-mesh than the energies' moved an energy of adsorption by up to 0.01 eV (0.5%), a wider cell (where the site was the same) by 0.01 eV (0.6%), and more held layers by 0.07 eV (3.3%), where the percentages are of those energies' mean size.", "method": "Plane-wave PAW DFT in our DFT code. rev-vdW-DF2 made the structures and vibrations, from starts that learned potentials proposed, and r²SCAN+rVV10, optB88-vdW and RPBE are single points on those structures. optB88-vdW is close kin to rev-vdW-DF2, so their agreement shows little. RPBE has no dispersion, so it binds large fragments too weakly, to the slab and to each other. A star marks what is adsorbed. Energies are electronic, with no zero-point energy unless they say so. PET-MAD ran with D3 dispersion. The slab is Ru100, with its lowest 50 atoms held, in a cell of 1.59 nm² by 22.5 Å, with a dipole correction. Its k-mesh is 2×2 shifted for structures and 3×3 shifted for energies, which are extrapolated from a Gaussian smearing of 0.2 eV. Each energy had a search for lower electronic states. rev-vdW-DF2's also tested for a magnet, and the other methods have spin only where it found one. In a bond or a structure the slab's atoms are marked (s) and the layer's (l), and z is from the slab's highest atom under the layer alone. Atoms count as bonded within 1.22 times the sum of their covalent radii plus 0.1 Å, and hollows of different stacking aren't told apart. Wavenumbers are with the slab held still, so by the reduced mass the stretch of a bond to one of its atoms is too low, by up to about half where that atom is much the lighter. The layer is held still too, so the stretch of a heavy atom's bond to one of its light atoms can be several times too low. The layer's copies are spectators, and whatever the equation names is added to them. Every structure has that same count, which stay whole on the slab but are arranged anew, and its energy is taken against the layer alone, as its own search arranged it, which needn't be the lowest way. What is added can squeeze the spectators into the rest of a small cell, which can cost more than on a wide face at this coverage. Only a metal atom that is added, bare or in a complex, may bond to spectators, and not if one of its ligands is their like. Any other bond to one counts as another species, and so as another step. Whether such a layer would form, or last at a process's temperature, isn't tested here. Each reactant and product is at its lowest found, in a cell of its own with the whole layer.", "the_layer_alone_in_rev-vdW-DF2": {"copies_by_their_bonds": {"C to 1 Ru (×3); C to 2 Ru; H to 1 Ru": 3}}, "search": "The learned potential PET-MAD began 18 scans and 40 guesses with the bonds half made, tried tops in 64 further arrangements of the spectators, and refined the lowest. DFT tried 3 of its lowest paths, and a lower one may exist. Moves between sites, of the spectators too, are taken to be faster than the step.", "known_errors": ["Against 15 barriers of small molecules on Ru, Rh, Ir and NiAl, derived from measurements (three are those of functionals that match molecular beams, one of them RPBE), the mean absolute error was 0.41 eV (46% of the mean size) in rev-vdW-DF2, 0.50 (55%) in r²SCAN+rVV10, 0.35 (39%) in optB88-vdW and 0.16 (18%) in RPBE. On average rev-vdW-DF2 put the 7 from the gas 0.56 eV (77%) too low, the 5 splittings on the surface 0.29 eV (31%) too low and the 3 recombinations 0.28 eV (22%) too high. In rev-vdW-DF2, 29 differences between them of over 0.2 eV (0.87 on average) were 58% off, and 86% had the right sign. So rev-vdW-DF2 missed our pass mark (0.2 eV and 25%, with differences under 50% off and 85% right in sign). RPBE met it. Trends between faces are barely tested. No measured case had a halogen, a precursor or a large ligand, or was on Mo or a silicide.", "That check is of clean faces. Among spectators only two values were checked, water's binding among O on Ru and CO's barrier to burning among O on Rh (with 0.44 of a layer, against the measured 0.5), and the mean absolute error was 0.18 eV (20% of the mean size) in rev-vdW-DF2, 0.33 (37%) in r²SCAN+rVV10, 0.18 (21%) in optB88-vdW and 0.27 (30%) in RPBE. These are too few for a pass.", "A lower arrangement may exist. A fragment that is no step's reactant has seldom had such a start.", "Of 161 random states and tops on covered faces, a search twice as long from another seed found one lower by over 0.1 eV for 29 (18%), by 1.12 eV at most, and only a higher one for 25. It found one for 1 of the 2 that had none.", "In 14 random cases with no spin in the narrower cells, VASP's r²SCAN+rVV10 gave the saddles' heights over their two ends within 0.008 eV of this program's on average (1.0% of their mean size), and 0.04 eV at worst."], "outcome": "The top is a saddle that was converged on DFT's forces, with a negative curvature along its mode. DFT relaxations from its two sides gave the structures before and after it. Those could stop at 0.05 eV/Å, so either may be a shelf and no true minimum.", "top_above_the_reactants_eV": {"covered": {"rev-vdW-DF2": 0.28, "r²SCAN+rVV10": 0.41, "optB88-vdW": 0.21, "RPBE": 0.33, "range": "0.20 eV, 65% of their mean size (0.20 eV without RPBE)"}, "clean": {"rev-vdW-DF2": 0.34, "r²SCAN+rVV10": 0.44, "optB88-vdW": 0.3, "RPBE": 0.34}}, "top_above_the_free_molecule_eV": {"covered": {"rev-vdW-DF2": -1.01, "r²SCAN+rVV10": -0.96, "optB88-vdW": -1.17, "RPBE": 0.5, "range": "1.67 eV, 184% of their mean size (0.21 eV without RPBE)", "signs": "differ, but only by RPBE's"}, "clean": {"rev-vdW-DF2": -1.47, "r²SCAN+rVV10": -1.63, "optB88-vdW": -1.51, "RPBE": -0.15}}, "rise_of_the_top_from_the_clean_face_eV": {"rev-vdW-DF2": 0.46, "r²SCAN+rVV10": 0.67, "optB88-vdW": 0.33, "RPBE": 0.65, "range": "0.34 eV, 64% of their mean size (0.34 eV without RPBE)", "signs": "agree"}, "rates": {"about": "By transition-state theory, at kT/h over the highest in free energy of the top and the two sides, with no tunnelling, diffusion or count of equivalent paths. Where two fragments meet, a constant is per site, and is to be multiplied by both coverages. The adsorbate's atoms vibrate harmonically on a rigid slab, with imaginary modes and those under 50 cm⁻¹ raised to that, which understates the entropy of what is loosely bound. They leave out the layer's own vibrations and the entropy of its arrangements. The products apart have no energy here, so no rise to them is counted.", "°C": [200, 300, 400], "forward": {"rev-vdW-DF2_zero_point_change_to_the_top_eV": -0.1, "rev-vdW-DF2_prefactor_over_the_top_at_300_°C_per_s": "8.8e+12", "log10_rate_constant_per_s": {"rev-vdW-DF2": [10.9, 11.3, 11.6], "r²SCAN+rVV10": [9.5, 10.2, 10.6], "optB88-vdW": [11.6, 11.9, 12.1], "RPBE": [10.4, 10.9, 11.3], "range": [2.1, 1.7, 1.5], "range_without_RPBE": [2.1, 1.7, 1.5]}}, "from_the_gas": {"about": "Of an ideal gas that is trapped at every collision, and then either leaves or takes this step, on 15 sites a nm². It assumes a free way to where the path begins, which may be a ready hole in the layer, so the real chance may be orders of magnitude lower.", "collisions_per_site_and_s_at_10_Pa": [10000.0, 9500.0, 8700.0], "log10_chance_per_collision_if_the_way_in_is_free": {"rev-vdW-DF2": [0.0, 0.0, 0.0], "r²SCAN+rVV10": [0.0, 0.0, 0.0], "optB88-vdW": [0.0, 0.0, 0.0], "RPBE": [-10.1, -9.1, -8.3], "range": [10.1, 9.1, 8.3], "range_without_RPBE": [0.0, 0.0, 0.0]}}}, "in_rev-vdW-DF2": {"apart": {"(CH3)2NNH2*": "N to 1 Ru (×2)", "NH2*": "N to 2 Ru"}, "along_the_path": {"before": {"eV_against_the_top_on_the_structures_mesh": -0.32, "parting_N5–N10_Å": 1.49, "bonded": "N to 1 Ru (×2)"}, "top": {"eV_against_the_top_on_the_structures_mesh": 0.0, "parting_N5–N10_Å": 1.88, "bonded": "N to 1 Ru (×2)"}, "after": {"eV_against_the_top_on_the_structures_mesh": -1.78, "parting_N5–N10_Å": 3.04, "bonded": "N to 2 Ru (×2)"}}, "at_the_top": {"bonds_to_the_slab_Å": {"N5–Ru(s)": [2.13], "N10–Ru(s)": [2.03]}, "own_bonds_Å": {"C1–N5": 1.46, "N5–C6": 1.46}, "bader_charge_e": -0.12, "bader_charges_e": {"C1": 0.29, "N5": -0.75, "C6": 0.3, "N10": -0.78}, "work_function_eV": {"the_layer_alone": 3.68, "with_it": 3.52}, "wavenumbers_cm-1": "378i 66 104 139 213 217 267 282 316 349 460 493 553 800 867 882 989 1049 1095 1140 1175 1358 1377 1386 1404 1409 1423 1445 2854 2855 2922 2924 2957 2959 3292 3401", "to_the_nearest_spectators_Å": ["H12–H(l) 2.13", "H7–H(l) 2.41", "H3–H(l) 2.67"], "structure_Å": "C1 0.00 0.00 2.85; H2 -0.27 0.34 3.87; H3 0.58 0.78 2.33; H4 0.64 -0.89 2.93; N5 -1.19 -0.33 2.07; C6 -2.09 -1.19 2.85; H7 -3.05 -1.29 2.32; H8 -1.65 -2.20 2.92; H9 -2.24 -0.78 3.87; N10 -2.11 1.30 1.94; H11 -1.49 1.91 2.48; H12 -2.95 1.10 2.50; Ru(s) -1.00 -0.66 -0.03; Ru(s) -2.33 1.66 -0.05; H(l) -4.34 2.69 2.22; H(l) -5.46 -1.23 2.42; H(l) 0.72 3.44 2.41"}}, "notes": ["Some of the clean face's values are from a cell of another width.", "In RPBE the reactant lies above the free molecule at this structure, so barriers and rates from that state mean little there."], "doubts": ["The barrier to getting through the layer from the gas has no estimate here, and may be what limits this step."], "run_times": ["a search for a fragment's layers with the learned potential PET-MAD (226 atoms): 4,389 s on 16 vCPUs (AMD EPYC).", "anneals by molecular dynamics, and relaxations with a learned potential, and not DFT (142 atoms): 111 s on one shared H100.", "relaxations with a learned potential, and not DFT (142 atoms): 1 s on one shared H100.", "rev-vdW-DF2 relaxation of a slab in our DFT code, 4 runs (142 atoms): 220 to 379 s each on 16 vCPUs (AMD EPYC).", "rev-vdW-DF2 single point on a slab in our DFT code, with a search for lower electronic states, 4 runs (142 to 154 atoms): 122 to 1,234 s each on 16 vCPUs (AMD EPYC, Intel Xeon).", "a search for a fragment's poses with the learned potential PET-MAD (112 atoms): 613 s on 16 vCPUs (AMD EPYC).", "a search for a step's saddles with the learned potential PET-MAD, 2 runs (112 to 154 atoms): 1,405 to 3,192 s each on 16 vCPUs (AMD EPYC).", "a search for a fragment's poses among spectators with the learned potential PET-MAD (154 atoms): 933 s on 16 vCPUs (Intel Xeon).", "rev-vdW-DF2 search for a saddle and its ends in our DFT code, with the learned potential PET-MAD choosing the steps (154 atoms): 6,738 s on 16 vCPUs (Intel Xeon).", "r²SCAN+rVV10 single point on a slab in our DFT code, with a search for lower electronic states, 2 runs (142 to 154 atoms): 384 to 728 s each on 16 vCPUs (AMD EPYC, Intel Xeon).", "optB88-vdW single point on a slab in our DFT code, with a search for lower electronic states, 2 runs (142 to 154 atoms): 103 to 143 s each on 16 vCPUs (AMD EPYC, Intel Xeon).", "RPBE single point on a slab in our DFT code, with a search for lower electronic states, 2 runs (142 to 154 atoms): 82 to 170 s each on 16 vCPUs (AMD EPYC, Intel Xeon).", "rev-vdW-DF2 force constants of an adsorbate by finite differences in our DFT code, 2 runs (154 atoms): 2,817 to 2,879 s each on 16 vCPUs (Intel Xeon)."]}